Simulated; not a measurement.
{"formula": "PbBi2Se4", "space_group": "R-3m", "property": "refractive index and optical absorption", "method": {"name": "r²SCAN with spin–orbit coupling, by independent particles, with the shift that would give HSE06's gap without the coupling, and without excitons, local fields or phonons", "program": "dft"}, "notes": ["Optical spectrum by independent particles, in the DFT code with r²SCAN and spin–orbit coupling, on the structure that r²SCAN+rVV10 relaxed, without excitons, local fields or phonons. Each transition is smeared by 0.1 eV, which limits how well an onset is placed.", "The remaining notes are on the crystal's structure and ground state.", "The ground state's two gaps alone don't show whether spin–orbit coupling has inverted the bands.", "Without spin–orbit coupling, the gap in r²SCAN+rVV10 of a compound of Pb, Bi or Po can be far wider than the real one, as it is in PbTe and Bi₂Te₃.", "With spin–orbit coupling a gap in r²SCAN+rVV10 is usually too narrow, unless the bands are inverted, so it needn't be nearer the real one than the gap without."], "caution": "Some of these results are doubtful; see the notes after them.", "values": {"refractive_index_at_589_nm": null, "onset_of_direct_absorption_at_1_per_μm_eV": null}, "structure": {"cell": {"a": 4.193, "c": 39.977}, "sites": [["Pb", "3a", 0, 0, 0], ["Bi", "6c", 0, 0, 0.4275], ["Se", "6c", 0, 0, 0.1321], ["Se", "6c", 0, 0, 0.2872]], "relaxed_in": "r²SCAN+rVV10", "starting_structure": "a calculated one from the Materials Project"}, "ground_state": {"method": "r²SCAN+rVV10", "program": "dft", "energy_above_hull_meV_per_atom": 1, "magnetic_order": "none"}, "notes_on_the_results": {"notes": ["Since the unshifted direct gap with the coupling is so narrow, none of the figures in these notes is given as a value.", "Every transition is moved up by 0.16 eV, which without the coupling would make the least direct gap 0.90 eV, as in HSE06. The coupling narrows r²SCAN's least direct gap by 0.63 eV, to 0.11 eV, which the shift makes 0.27 eV. It narrows r²SCAN's band gap by 0.63 eV, and the same change turns the 0.90 eV in HSE06 into 0.27 eV.", "Averaged over polarisations, absorption reaches 1 per μm (10⁴ cm⁻¹) at 0.51 eV, which is 0.24 eV above the band gap of 0.27 eV, and 10 per μm at 1.19 eV. At 589 nm (2.10 eV) it is 45 per μm.", "Some polarisation reaches 1 per μm at 0.42 eV, and at 0.73 eV all of them do, a spread of 0.32 eV. By axis, it is first reached at 0.42 eV across c and 0.73 eV along c.", "Up to 7 eV, the mean ε₂, smoothed by 0.1 eV, has a peak of 30 at 2.4 eV.", "With the ions held, the mean permittivity is 21.87 in the static limit, for a long-wave index of 4.68 and a birefringence of 0.346. At 589 nm the mean refractive index is 5.18 (4.96 across c and 5.65 along c), with a birefringence of 0.686. That photon's energy lies above the direct gap, so the index there is the real part of a complex one, and can change fast with the wavelength. The mean index doesn't rise from 656 nm to 486, where it is 5.05 and 4.40, so it has no Abbe number.", "Sunlight (AM1.5G) offers 69.0 mA/cm² above the band gap of 0.27 eV, of which a film 500 nm thick on a mirror, with no reflection at its front, absorbs 64.1. With only the radiative loss of a perfect absorber with that gap, the film's efficiency would be 3.6%.", "Without the coupling, by the same functional and shift, absorption would reach 1 per μm at 1.42 eV, which is 0.52 eV above its band gap of 0.90 eV; at 589 nm the absorption would be 18 per μm and the index 5.57; the film's efficiency would be 20.5%.", "Local fields would lower the index and the absorption most for light polarised perpendicular to its layers. The shift exceeds the unshifted direct gap with the coupling, so the strength of the absorption near the edge is uncertain. With the coupling the unshifted direct gap is under 0.15 eV. In this sum one k-point at so narrow a gap stands for its whole cell of the mesh, or is missed, so the absorption near the edge and the permittivity can be out several times over."], "on_the_method": {"known_error": "Our tests don't cover a spectrum that fails its checks."}}, "run_times": {"this_property": ["r²SCAN single point, 2 runs (7 atoms): 4 s (64 k-points) and 7 s (196 k-points) on 4 vCPUs (AMD EPYC 9R45).", "r²SCAN single point with band energies, 2 runs (7 atoms, 64 k-points): 9 s (bands at 3 k-points) and 11 s (bands at 49 k-points) on 4 vCPUs (Intel Xeon).", "HSE06 single point with band energies (7 atoms, 100 k-points, bands at 4 k-points): 18 s on 16 vCPUs (AMD EPYC).", "r²SCAN+SOC single point with band energies (7 atoms, 64 k-points, with a search for the band edges over many further k-points): 15 s on 16 vCPUs (Intel Xeon).", "r²SCAN+SOC ground state and band symmetries (7 atoms, 6×6×6 k-mesh): 36 s on 16 vCPUs (Intel Xeon).", "r²SCAN+SOC single point with independent-particle optics (7 atoms, 256 k-points, 6,912-point k-mesh for the optics, 182 bands): 7.3 min on 16 vCPUs (AMD EPYC).", "r²SCAN single point with independent-particle optics (7 atoms, 256 k-points, 6,912-point k-mesh for the optics, 91 bands): 1.8 min on 16 vCPUs (Intel Xeon).", "r²SCAN single point with independent-particle optics (7 atoms, 100 k-points, 91 bands, k·p interpolation between the k-points): 31 s on 4 vCPUs (AMD EPYC).", "Together these used 2.8 vCPU-hours."]}}